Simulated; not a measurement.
{"film": "amorphous HfO₂", "gas": "HCl", "bond": "Hf–O", "reaction": "Hf–O + HCl → Hf–Cl + H–O", "method": "Plane-wave PAW DFT in VASP 6.6.1, at Γ, in fixed periodic cells with one molecule and no spin. The learned potential PET-MAD, with D3(BJ), proposed paths from each bond's roomiest sides, chose the bonds that DFT repeats, and chose the optimiser's steps. r²SCAN+rVV10 converged every minimum and saddle on its own forces at 400 eV, and relaxed down both sides of each saddle. Vibrations, and the energies that an outcome or a doubt quotes, are also at those settings. The other energies are single points at those structures, at 600 eV and with harder PAW datasets for most non-metals, in r²SCAN+rVV10, r²SCAN, rev-vdW-DF2 and PBE0-D3(BJ), of which the last three may prefer other structures. The top and the products were also tried as a triplet and with opposed spins, in r²SCAN+rVV10.", "cells": "The film is modelled by 6 periodic cells, with no surface, which were chosen from 12 for a low energy and a wide gap. First the learned potential PET-MAD-S 1.6 quenched them from the melt at a median of about 70 K/ps, with springs to keep hot anions from pairing. r²SCAN, in an earlier build of our DFT code, then aged each by keeping whichever of over 100 local disturbances lowered it, and r²SCAN+rVV10 relaxed it to zero stress. This record uses 3 of them, with their atoms relaxed again in VASP.", "atoms_in_a_cell": {"Hf": 36, "O": 72}, "check_against_measurements": "These reactions missed our check against the literature, which is thin, and covers only H₂O and H₂ at Si–O, Ge–O, Si–Si and Si–N. With zero-point energies, r²SCAN+rVV10's lowest energies of reaction were 0.5 to 1.6 eV under four measured enthalpies, in silica, a sodium silicate and amorphous silicon, with one sign right. That mean error of 1.1 eV, or 530% of their size, misses both our first mark of 35% and the looser 0.3 eV that replaced it. Looking afterwards, we found each measured value between our lowest and typical ones, so these quickly made cells' most strained bonds are probably weaker than those that such measurements see. Only two of three measured orders were right, as H₂ came out harder to free from silicon than from its nitride. Two barriers met their mark of 25% on average, which says little: H₂'s release from silicon was 36% too high, and SiO₂'s typical barrier for H₂O matched a value that a model only extrapolates from the growth of cracks.", "known_errors": "In 14 such reactions of small molecules, all four functionals put the top too low against CCSD(T), by 0.16 to 0.23 eV on average (12 to 18%). So their agreement doesn't bound the error, and a rate may be 10³ to 10⁴ times too high at 25 °C, though tunnelling would raise the true one. Their energies of reaction were 0.03 to 0.05 eV off (4 to 8%). At 26 bonds in films, none of them a sulphide or selenide, our second DFT code agreed in r²SCAN+rVV10 to about 0.01 eV (1 to 2%). So did a 2×2×2 mesh, but for In₂O₃ and silicon's Si–Si, where it was 0.05 to 0.08 eV higher (3 to 13%). The search can miss the molecule's lowest pose near a bond, which leaves a barrier too low. The rest is by the learned potential. In a cell twice as wide, tops moved by 0.05 eV on average (3%) and products by 0.08 eV (13%), mostly down. The choice of random bonds leaves a typical value unsure by about 0.2 eV (11% of a top, and 27% of an energy of reaction), and a lowest value depends on these cells' few most strained bonds. The search is less sure in a film with a metal. In three of six such cases, twice the effort found a top or products 0.3 to 0.4 eV lower (about half the lowest values' mean size). It moved medians by up to 0.4 eV (45% of their mean size) for H₂O, and by up to 1.9 eV (160%) for HBr in Al₂O₃, so a large molecule's typical values in a dense film mean little.", "definitions": "The molecule H–Y splits across one of the film's bonds M–X, to give M–Y and X–H. Here M is Hf, X is O, and Y is the molecule's Cl. At a metal, Y usually ends among several cations, of which M is only one and needn't be the nearest, so a film's different bonds can give much the same products. Energies over the free gas include the strain of making room in a cell of fixed volume, which a surface would spare, and which can outweigh the bonds' own energies in a dense film or for a large molecule. The molecule reacts alone, inside the film. A second molecule, a surface, a charge or a radical can lower the barrier greatly. Other reactions, as where H goes to an atom that isn't bonded to M, weren't searched, and may be easier or end lower. These products too may lie lower once they have moved further apart. The top is the path's highest saddle, and the barrier counts from the lowest minimum found before it, which is usually the intact molecule near the bond or bound to M. Its way through the film to that minimum isn't included, and may be the slower step. The potential also proposed other forms of the molecule and of the products near the path's two ends, and the ways between those and the path weren't followed. The energy of reaction is that of the products' lowest form found. Where the film relaxed lower once the gas was taken away, energies count from that. Rates are for one bond, by harmonic transition-state theory, with no tunnelling or back reaction. Only the molecule, M, X and X's own H vibrate, none more softly than 60 cm⁻¹. A prefactor goes with the barrier as given, and so holds the zero-point term. The rate at 1 bar is the rate once there times the chance that a molecule is there, in equilibrium with an ideal gas, and free energies have each gas at 1 bar. The film needn't last at these temperatures.", "search": "The cells have 716 such bonds. The potential searched 24 at random, and 24 more whose tops or products were their cell's lowest in a quicker look at the rest. At the random ones it found the molecule falling apart once it was put there at 12, the molecule splitting at another bond first at 6, products that didn't last at 4, a saddle at 1 and no path at 1. Those counts aren't DFT's.", "summary_eV": {"the lowest top over the free gas": {"note": "Of the 5 bonds studied, the molecule falls apart from a start with the bond already open at 1 and falls apart with no barrier once it's put there at 4. The lowest start from which it falls apart lies about 0.4 eV over the free gas, in r²SCAN+rVV10. By the potential, the molecule splits at another bond first at 6 of 24 random bonds, so it may have easier ways to react."}, "the barrier at the bond with the lowest top": {"note": "Of the 5 bonds studied, the molecule falls apart from a start with the bond already open at 1 and falls apart with no barrier once it's put there at 4. By the potential, the molecule splits at another bond first at 6 of 24 random bonds, so it may have easier ways to react."}, "the lowest energy of reaction": {"r²SCAN+rVV10": -0.67, "r²SCAN": -0.25, "rev-vdW-DF2": -0.41, "PBE0-D3(BJ)": -0.74, "note": "M and X stay bonded."}, "a typical top over the free gas": {"note": "Of the 3 typical bonds studied, the molecule falls apart from a start with the bond already open at 1 and falls apart with no barrier once it's put there at 2."}, "a typical barrier": {"note": "None is given at a metal, where it would mostly measure dragging a bound molecule from another cation to a crowded bond."}, "a typical energy of reaction": {"r²SCAN+rVV10": 1.65, "r²SCAN": 2.08, "rev-vdW-DF2": 1.83, "PBE0-D3(BJ)": 1.55, "note": "It's over 3 bonds. The potential found a path of this reaction's own at only 13 of 24 random bonds. M and X stay bonded at 2 of them. A doubt at one of them: With the gas taken from the path's start, the film relaxes to a form 1.37 eV over its first, so energies over the bare film may be too high by as much."}}, "methods_agree_on": {"the sign of the lowest energy of reaction": true, "the sign of a typical energy of reaction": true, "the order of their energies of reaction": true}, "bonds": [{"cell": 1, "atoms_M_and_X": [16, 87], "chosen_for": "being typical", "outcome": "With the bond already open, the molecule falls apart. It was let go from a structure that the potential had relaxed with the molecule held together, which is no minimum, and which r²SCAN+rVV10 at 400 eV puts about 3.3 eV over the free gas. ", "over_the_free_gas_and_the_bare_film_eV": {"products": {"r²SCAN+rVV10": 1.61, "r²SCAN": 2.05, "rev-vdW-DF2": 1.8, "PBE0-D3(BJ)": 1.51}}, "r²SCAN+rVV10": {"zero-point_energies_to_add_eV": {"products": 0.16}, "bare_film": {"M's_neighbours_Å": "O 1.93, O 2.08, O 2.08, O 2.10, O 2.12, O 2.20", "X's_neighbours_Å": "Hf 2.10, Hf 2.12, Hf 2.14, Hf 2.75", "angles_at_X_from_M_degrees": [89, 102, 137], "distances_Å": {"M–X": 2.12}, "Bader_charges": {"M": 2.63, "X": -1.33}, "gap_at_Γ_eV": {"r²SCAN+rVV10": 4.43, "PBE0-D3(BJ)": 6.33}}, "products": {"distances_Å": {"M–X": 3.0, "M–Y": 2.42, "Y–H": 2.66, "X–H": 1.02}, "Bader_charges": {"M": 2.58, "X": -1.36, "Y": -0.64, "H": 0.64}, "Y's_neighbours_Å": "Hf 2.42, Hf 2.45", "other_bonds_changed": {"made": {"Hf–O": 2, "Hf–Cl(Y)": 1}}, "gap_at_Γ_eV": {"r²SCAN+rVV10": 4.09, "PBE0-D3(BJ)": 5.94}}, "atoms_about_M_in_the_products_Å": "Hf(M) 0.00 0.00 0.00; O -1.21 -1.21 1.03; O 0.59 -1.85 -0.68; O 0.80 0.10 1.92; O -0.62 1.99 0.05; O -1.46 0.05 -1.53; Cl(Y) 2.00 1.35 -0.17; H(H) 1.88 -0.34 -2.22; O(X) 1.22 0.24 -2.73; Hf 2.93 0.38 1.87; Hf -0.75 0.72 -3.50; O 2.85 -1.50 -1.83; Hf 0.96 -2.49 -2.74; O -0.62 -1.52 -3.63; O 3.67 1.37 -2.09; O 4.44 -0.14 0.31; O 0.55 2.36 -3.86; O 1.73 4.16 -0.81; Hf 2.50 1.65 -3.75; Hf 4.59 -0.39 -1.80; O 4.20 2.74 0.25; O 2.11 -2.21 -4.50; O 4.02 -0.01 -4.04; O 2.15 0.80 -5.49", "rates": {"25 °C": {"free_energy_of_reaction_eV": 2.22}, "400 °C": {"free_energy_of_reaction_eV": 2.85}, "900 °C": {"free_energy_of_reaction_eV": 3.66}}}}, {"cell": 1, "atoms_M_and_X": [31, 84], "chosen_for": "being typical", "outcome": "Once put beside the bond, the molecule falls apart with no barrier. It was let go from a structure that the potential had relaxed with the molecule held together, which is no minimum, and which r²SCAN+rVV10 at 400 eV puts about 3.7 eV over the free gas. The products' lowest form is 0.20 eV under the path's own end. M and X stay bonded in the products.", "over_the_free_gas_and_the_bare_film_eV": {"products": {"r²SCAN+rVV10": 1.85, "r²SCAN": 2.29, "rev-vdW-DF2": 2.03, "PBE0-D3(BJ)": 1.76}}, "r²SCAN+rVV10": {"zero-point_energies_to_add_eV": {"products": 0.16}, "bare_film": {"M's_neighbours_Å": "O 2.09, O 2.09, O 2.09, O 2.12, O 2.14, O 2.14, O 2.34", "X's_neighbours_Å": "Hf 2.11, Hf 2.12, Hf 2.16, Hf 2.38", "angles_at_X_from_M_degrees": [97, 103, 104], "distances_Å": {"M–X": 2.12}, "Bader_charges": {"M": 2.64, "X": -1.3}, "gap_at_Γ_eV": {"r²SCAN+rVV10": 4.43, "PBE0-D3(BJ)": 6.33}}, "products": {"distances_Å": {"M–X": 2.3, "M–Y": 2.49, "Y–H": 3.0, "X–H": 1.03}, "Bader_charges": {"M": 2.6, "X": -1.33, "Y": -0.7, "H": 0.64}, "Y's_neighbours_Å": "Hf 2.49, Hf 2.64, Hf 2.86, Hf 3.15", "other_bonds_changed": {"made": {"Hf–O": 6, "Hf–Cl(Y)": 2}, "parted": {"Hf–O": 4, "Hf–O(X)": 1, "Hf(M)–O": 1}}, "gap_at_Γ_eV": {"r²SCAN+rVV10": 4.1, "PBE0-D3(BJ)": 6.0}}, "atoms_about_M_in_the_products_Å": "Hf(M) 0.00 0.00 0.00; O 0.24 1.85 0.70; O -1.82 0.43 -0.79; O 0.94 -0.41 1.82; O 1.57 0.87 -1.07; O(X) -0.11 -0.77 -2.17; O -1.34 -1.44 1.20; Cl(Y) 1.05 -2.26 -0.15; H(H) 0.67 -0.95 -2.82; Hf -1.48 0.89 -2.87; Hf -1.01 -2.66 -2.10; O 3.14 -1.09 -1.58; Hf 2.37 0.72 -2.97; O -2.35 -1.19 -2.98; O 0.46 1.24 -3.78; O -0.76 -4.22 -0.57; O 1.82 -1.08 -3.79; O 0.83 -3.30 -2.85; Hf 2.85 -2.82 -2.67; O 2.44 -4.04 1.52; Hf 1.23 -4.89 0.02; O 2.83 -4.13 -1.05", "rates": {"25 °C": {"free_energy_of_reaction_eV": 2.46}, "400 °C": {"free_energy_of_reaction_eV": 3.1}, "900 °C": {"free_energy_of_reaction_eV": 3.92}}}, "doubts": ["Some of these results are doubtful; see the notes after them."], "notes_on_the_results": {"doubts": ["With the gas taken from the path's start, the film relaxes to a form 1.37 eV over its first, so energies over the bare film may be too high by as much."]}}, {"cell": 1, "atoms_M_and_X": [36, 43], "chosen_for": "a low top", "outcome": "Once put beside the bond, the molecule falls apart with no barrier. It was let go from a structure that the potential had relaxed with the molecule held together, which is no minimum, and which r²SCAN+rVV10 at 400 eV puts about 1.4 eV over the free gas. M and X stay bonded in the products.", "over_the_free_gas_and_the_bare_film_eV": {"products": {"r²SCAN+rVV10": 0.64, "r²SCAN": 1.09, "rev-vdW-DF2": 0.81, "PBE0-D3(BJ)": 0.64}}, "r²SCAN+rVV10": {"zero-point_energies_to_add_eV": {"products": 0.14}, "bare_film": {"M's_neighbours_Å": "O 2.11, O 2.12, O 2.17, O 2.17, O 2.17, O 2.19, O 2.21", "X's_neighbours_Å": "Hf 2.04, Hf 2.05, Hf 2.21", "angles_at_X_from_M_degrees": [93, 122], "distances_Å": {"M–X": 2.21}, "Bader_charges": {"M": 2.66, "X": -1.29}, "gap_at_Γ_eV": {"r²SCAN+rVV10": 4.43, "PBE0-D3(BJ)": 6.33}}, "products": {"distances_Å": {"M–X": 2.24, "M–Y": 3.02, "Y–H": 1.76, "X–H": 1.01}, "Bader_charges": {"M": 2.64, "X": -1.36, "Y": -0.7, "H": 0.61}, "Y's_neighbours_Å": "Hf 2.71, Hf 3.02, Hf 3.14", "other_bonds_changed": {"made": {"Hf–O": 3, "Hf–Cl(Y)": 1}, "parted": {"Hf–O": 2}}, "gap_at_Γ_eV": {"r²SCAN+rVV10": 4.04, "PBE0-D3(BJ)": 5.91}}, "atoms_about_M_in_the_products_Å": "Hf(M) 0.00 0.00 0.00; O 1.66 0.87 -0.84; O 0.80 -1.88 -0.24; O 1.44 -0.04 1.51; O -1.30 -1.22 1.18; O -0.61 1.62 1.42; O(X) -1.96 -0.09 -1.08; O 0.18 -0.86 -2.30; H(H) -1.81 0.81 -1.49; Cl(Y) -0.68 1.97 -2.19; Hf -1.65 -1.71 -2.50; O -2.47 -2.65 -0.84; O -3.62 0.71 0.82; Hf -3.75 -0.95 -0.26; O 0.73 3.86 -0.65; O -2.50 3.10 0.31; O -2.03 -0.41 -4.07; O 0.52 0.96 -4.60; O -3.80 -1.40 -2.61; O -4.59 0.63 -1.58; O -3.47 2.70 -2.44; Hf -3.72 0.72 -3.44; O -1.45 4.78 -1.75; Hf -2.19 3.82 -3.46; O -0.18 4.06 -4.03", "rates": {"25 °C": {"free_energy_of_reaction_eV": 1.23}, "400 °C": {"free_energy_of_reaction_eV": 1.84}, "900 °C": {"free_energy_of_reaction_eV": 2.63}}}, "doubts": ["Some of these results are doubtful; see the notes after them."], "notes_on_the_results": {"doubts": ["With the gas taken from the path's start, the film relaxes to a form 0.56 eV over its first, so energies over the bare film may be too high by as much."]}}, {"cell": 3, "atoms_M_and_X": [27, 58], "chosen_for": "being typical", "outcome": "Once put beside the bond, the molecule falls apart with no barrier. It was let go from a structure that the potential had relaxed with the molecule held together, which is no minimum, and which r²SCAN+rVV10 at 400 eV puts about 4.1 eV over the free gas. The products' lowest form is 1.09 eV under the path's own end. M and X stay bonded in the products.", "over_the_free_gas_and_the_bare_film_eV": {"products": {"r²SCAN+rVV10": 1.49, "r²SCAN": 1.92, "rev-vdW-DF2": 1.66, "PBE0-D3(BJ)": 1.4}}, "r²SCAN+rVV10": {"zero-point_energies_to_add_eV": {"products": 0.17}, "bare_film": {"M's_neighbours_Å": "O 2.01, O 2.10, O 2.13, O 2.15, O 2.21, O 2.25, O 2.28", "X's_neighbours_Å": "Hf 2.07, Hf 2.08, Hf 2.10", "angles_at_X_from_M_degrees": [110, 118], "distances_Å": {"M–X": 2.1}, "Bader_charges": {"M": 2.66, "X": -1.28}, "gap_at_Γ_eV": {"r²SCAN+rVV10": 4.54, "PBE0-D3(BJ)": 6.44}}, "products": {"distances_Å": {"M–X": 2.3, "M–Y": 2.75, "Y–H": 4.03, "X–H": 0.98}, "Bader_charges": {"M": 2.63, "X": -1.35, "Y": -0.69, "H": 0.64}, "Y's_neighbours_Å": "Hf 2.52, Hf 2.62, Hf 2.75, Hf 3.14", "other_bonds_changed": {"made": {"Hf–O": 3, "Hf–Cl(Y)": 2}, "parted": {"Hf–O": 4, "Hf(M)–O": 1}}, "gap_at_Γ_eV": {"r²SCAN+rVV10": 4.15, "PBE0-D3(BJ)": 6.05}}, "atoms_about_M_in_the_products_Å": "Hf(M) 0.00 0.00 0.00; O -0.96 0.27 1.69; O 1.63 -1.29 0.27; O 1.18 1.42 1.04; O -0.92 -1.93 0.04; O -1.66 0.97 -1.02; O(X) -0.09 -0.71 -2.19; H(H) -0.71 -1.46 -2.15; Cl(Y) 0.55 2.30 -1.41; O 2.33 -0.05 -1.96; Hf -1.63 0.80 -3.09; O -0.53 3.52 1.00; Hf 3.02 1.85 -1.70; Hf 1.48 -0.54 -3.72; O -2.29 -1.11 -3.45; Hf 1.46 4.07 0.30; O 0.03 0.78 -4.36; O -1.60 4.29 -1.24; O 2.23 2.34 -3.52; O 0.60 -2.14 -4.63; O -0.85 -3.89 -3.44; O 2.07 4.64 -1.55; Hf -1.55 -2.46 -4.74", "rates": {"25 °C": {"free_energy_of_reaction_eV": 2.11}, "400 °C": {"free_energy_of_reaction_eV": 2.73}, "900 °C": {"free_energy_of_reaction_eV": 3.52}}}}, {"cell": 3, "atoms_M_and_X": [31, 42], "chosen_for": "a low top and low products", "outcome": "Once put beside the bond, the molecule falls apart with no barrier. It was let go from a structure that the potential had relaxed with the molecule held together, which is no minimum, and which r²SCAN+rVV10 at 400 eV puts about 0.4 eV over the free gas. M and X stay bonded in the products.", "over_the_free_gas_and_the_bare_film_eV": {"products": {"r²SCAN+rVV10": -0.67, "r²SCAN": -0.25, "rev-vdW-DF2": -0.41, "PBE0-D3(BJ)": -0.74}}, "r²SCAN+rVV10": {"zero-point_energies_to_add_eV": {"products": 0.16}, "bare_film": {"M's_neighbours_Å": "O 1.92, O 2.05, O 2.10, O 2.12, O 2.12, O 2.39, O 2.75", "X's_neighbours_Å": "Hf 1.92, Hf 2.01", "angles_at_X_from_M_degrees": [113], "distances_Å": {"M–X": 1.92}, "Bader_charges": {"M": 2.59, "X": -1.23}, "gap_at_Γ_eV": {"r²SCAN+rVV10": 4.54, "PBE0-D3(BJ)": 6.44}}, "products": {"distances_Å": {"M–X": 2.07, "M–Y": 2.71, "Y–H": 2.02, "X–H": 0.97}, "Bader_charges": {"M": 2.62, "X": -1.3, "Y": -0.68, "H": 0.64}, "Y's_neighbours_Å": "Hf 2.62, Hf 2.71, Hf 3.21", "other_bonds_changed": {"made": {"Hf–Cl(Y)": 1}}, "gap_at_Γ_eV": {"r²SCAN+rVV10": 4.3, "PBE0-D3(BJ)": 6.13}}, "atoms_about_M_in_the_products_Å": "Hf(M) 0.00 0.00 0.00; O -0.22 0.58 1.94; O -0.07 1.39 -1.50; O(X) -0.13 -1.78 -1.05; O -1.99 0.12 -0.61; O 1.64 -0.92 0.91; H(H) -0.42 -2.48 -0.44; O 2.15 1.45 -0.01; Cl(Y) -1.34 -1.98 1.29; O 1.90 -0.56 -1.99; Hf -3.41 -1.36 -0.19; Hf 0.72 -2.26 -2.84; O -0.77 -0.82 -3.53; O -2.34 -1.24 3.75; O -3.11 -3.40 -0.49; O -0.36 -4.06 -2.31; O -2.74 -3.91 2.80", "rates": {"25 °C": {"free_energy_of_reaction_eV": -0.07}, "400 °C": {"free_energy_of_reaction_eV": 0.52}, "900 °C": {"free_energy_of_reaction_eV": 1.29}}}}], "run_times": ["r²SCAN+rVV10 relaxation of the film alone, in VASP, 3 runs (108 atoms): 237 to 592 s each on 16 vCPUs (AMD EPYC, Intel Xeon).", "a search for the reaction's paths with the learned potential PET-MAD and D3(BJ), 3 runs (110 atoms): 9,007 to 10,231 s each on 8 vCPUs (AMD EPYC).", "r²SCAN+rVV10 search for the saddle and its two sides, in VASP, with the learned potential PET-MAD choosing the steps, 5 runs (110 atoms): 640 to 1,531 s each on 16 vCPUs (AMD EPYC, Intel Xeon).", "r²SCAN+rVV10 relaxation of the products, in VASP, with the learned potential PET-MAD choosing the steps, 5 runs (110 atoms): 230 to 525 s each on 16 vCPUs (AMD EPYC, Intel Xeon).", "single points in r²SCAN+rVV10, then rev-vdW-DF2, then r²SCAN, then PBE0-D3(BJ), in VASP, 8 runs (2 to 110 atoms): 176 to 4,527 s each on 16 vCPUs (AMD EPYC, Intel Xeon).", "r²SCAN+rVV10 vibrations of the reacting atoms, by finite differences, in VASP, 10 runs (108 to 110 atoms): 847 to 2,740 s each on 16 vCPUs (AMD EPYC, Intel Xeon).", "r²SCAN+rVV10 single points with no spin, opposed spins and as a triplet, in VASP, 5 runs (110 atoms): 1,223 to 2,158 s each on 16 vCPUs (AMD EPYC, Intel Xeon).", "r²SCAN+rVV10 relaxation of the film once the gas is taken out, in VASP, with the learned potential PET-MAD choosing the steps, 5 runs (108 atoms): 289 to 1,417 s each on 16 vCPUs (AMD EPYC, Intel Xeon).", "r²SCAN+rVV10 relaxation and vibrations of the free gas, in VASP (2 atoms): 303 s on 16 vCPUs (Intel Xeon)."]}